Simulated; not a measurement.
{"formula": "Sr7In3N2", "space_group": "Cmmm", "property": "electric field gradients and quadrupole couplings", "method": {"name": "r²SCAN", "program": "dft", "known_error": "These runs use the DFT code's usual PAW data, as the ground state did."}, "notes": ["The gradients are for atoms at rest. Vzz is the tensor's principal value of largest size. A coupling is the size of eQVzz/h, for the isotope's tabulated quadrupole moment Q (Stone, IAEA, INDC(NDS)-0833, 2021). A site's number counts its element's sites in the structure's order.", "Spin–orbit coupling is left out, which can move the gradients at and beside In. In our tests it moved some heavy elements' by next to nothing, and Bi's in Bi₂Se₃ by over half.", "The gradients are those of the magnetic state, whose order, uneven filling of the orbitals or slight distortion can give a site a gradient or an asymmetry that the structure's symmetry forbids. Where it makes a site's atoms differ, the largest is given. An NQR line leaves out the hyperfine field of that order, which would split it."], "caution": "Some of these results are doubtful; see the notes after them.", "structure": {"cell": {"a": 5.222, "b": 26.263, "c": 5.244}, "sites": [["Sr", "2a", 0, 0, 0], ["Sr", "4i", 0, 0.1978, 0], ["Sr", "4i", 0, 0.398, 0], ["Sr", "4j", 0, 0.1005, 0.5], ["In", "2c", 0.5, 0, 0.5], ["In", "4j", 0, 0.2879, 0.5], ["N", "4i", 0, 0.1035, 0]], "relaxed_in": "r²SCAN", "starting_structure": "a calculated one, made by putting other elements into a structure from the Materials Project or the Crystallography Open Database and relaxing it with the learned potential PET-OMat"}, "values": {"sites": {"Sr1": {"Vzz_1e21_V_per_m2": -14.9, "asymmetry": 0.16, "isotope": "87Sr", "quadrupole_coupling_size_MHz": 110, "highest_NQR_line_MHz": 18.2}, "Sr2": {"Vzz_1e21_V_per_m2": -9.16, "asymmetry": 0.24, "isotope": "87Sr", "quadrupole_coupling_size_MHz": 67.5, "highest_NQR_line_MHz": 11.2}, "Sr3": {"Vzz_1e21_V_per_m2": -19.0, "asymmetry": 0.03, "isotope": "87Sr", "quadrupole_coupling_size_MHz": 140, "highest_NQR_line_MHz": 23.4}, "Sr4": {"Vzz_1e21_V_per_m2": -18.6, "asymmetry": 0.09, "isotope": "87Sr", "quadrupole_coupling_size_MHz": 137, "highest_NQR_line_MHz": 22.9}, "In1": {"Vzz_1e21_V_per_m2": -15.6, "asymmetry": 0.86, "Vzz_axis": "along b", "isotope": "115In", "quadrupole_coupling_size_MHz": 291, "highest_NQR_line_MHz": 45.4}, "In2": {"Vzz_1e21_V_per_m2": -2.75, "asymmetry": 0.46, "Vzz_axis": "along c", "isotope": "115In", "quadrupole_coupling_size_MHz": 51.4, "highest_NQR_line_MHz": 8.41}, "N": {"Vzz_1e21_V_per_m2": -0.2, "asymmetry": 0.9, "isotope": "14N", "quadrupole_coupling_size_MHz": 0.099, "highest_NQR_line_MHz": 0.096}}}, "ground_state": {"method": "r²SCAN", "program": "dft", "energy_above_hull_meV_per_atom": 19, "magnetic_order": "antiferromagnetic"}, "notes_on_the_results": {"notes": ["At In1, a coarser mesh of k-points changes the gradient by 6%.", "At Sr1, Sr2, Sr3, Sr4 and N, a coarser mesh of k-points may change the gradient by up to a quarter, or by 0.04 × 10²¹ V/m² where it is small.", "Where the asymmetry is near 1, Vzz's sign and axis say little.", "The remaining notes are on the crystal's structure and ground state.", "DFT often gives a metal weak moments that the real one lacks, so this one's may not be real.", "Against the structure on which the magnetic orders were first compared, the lowest one's relaxation shifts atoms by up to 0.05 Å."]}, "run_times": {"this_property": ["r²SCAN single point with electric field gradients (24 atoms, 270 k-points, spin-polarised): 3.4 min on 16 vCPUs (Intel Xeon).", "r²SCAN single point with electric field gradients on a coarser k-mesh as a check (24 atoms, 120 k-points, spin-polarised): 2.4 min on 16 vCPUs (Intel Xeon).", "Together these used 94 vCPU-minutes."]}}